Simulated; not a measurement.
{"formula": "CaFeO2Cl", "space_group": "C2/m", "property": "electric field gradients and quadrupole couplings", "method": {"name": "r²SCAN+U (U = 2.5 eV on Fe)", "program": "dft", "known_error": "In our tests on 74 crystals, none a known magnet or with a U, 83 quadrupole couplings lay typically 10% from the measured ones, but small ones can be far off, and in four salts with nearly degenerate d orbitals Fe's Mössbauer splittings were mostly 1.6 to 3 times too large."}, "notes": ["The gradients are for atoms at rest. Vzz is the tensor's principal value of largest size. A coupling is the size of eQVzz/h, for the isotope's tabulated quadrupole moment Q (Stone, IAEA, INDC(NDS)-0833, 2021). A site's number counts its element's sites in the structure's order.", "The gradients are those of the magnetic state, whose order, uneven filling of the orbitals or slight distortion can give a site a gradient or an asymmetry that the structure's symmetry forbids. Where it makes a site's atoms differ, the largest is given. An NQR line leaves out the hyperfine field of that order, which would split it.", "The remaining notes are on the crystal's structure and ground state.", "In our tests on oxides, the gap in r²SCAN with a U missed measured ones by 0.5 eV on average, and was about as often too wide as too narrow.", "r²SCAN+U can choose the wrong magnetic order, or give one to a crystal that really has none."], "caution": "Some of these results are doubtful; see the notes after them.", "structure": {"cell": {"a": 10.04, "b": 3.821, "c": 8.719, "beta": 103.37}, "sites": [["Ca", "4i", 0.1091, 0, 0.2932], ["Fe", "4i", 0.3632, 0, 1.0006], ["O", "4i", 0.1827, 0, 0.0536], ["O", "4i", 0.4754, 0, 0.8369], ["Cl", "4i", 0.1642, 0, 0.6256]], "relaxed_in": "r²SCAN+U (U = 2.5 eV on Fe)", "starting_structure": "a measured one from the Crystallography Open Database"}, "values": {"sites": {"Ca": {"Vzz_1e21_V_per_m2": 2.64, "asymmetry": 0.34, "isotope": "43Ca", "quadrupole_coupling_size_MHz": 2.61, "highest_NQR_line_MHz": 0.553}, "Fe": {"Vzz_1e21_V_per_m2": 4.94, "asymmetry": 0.81}, "O1": {"Vzz_1e21_V_per_m2": 3.61, "asymmetry": 0.62, "isotope": "17O", "quadrupole_coupling_size_MHz": 2.23, "highest_NQR_line_MHz": 0.63}, "O2": {"Vzz_1e21_V_per_m2": -3.61, "asymmetry": 0.26, "isotope": "17O", "quadrupole_coupling_size_MHz": 2.23, "highest_NQR_line_MHz": 0.661}, "Cl": {"Vzz_1e21_V_per_m2": 1.77, "asymmetry": 1.0, "isotope": "35Cl", "quadrupole_coupling_size_MHz": 3.5, "highest_NQR_line_MHz": 2.02}}}, "ground_state": {"method": "r²SCAN+U", "program": "dft", "energy_above_hull_meV_per_atom": 0, "magnetic_order": "antiferromagnetic"}, "notes_on_the_results": {"notes": ["By Löwdin's projections, Cl's p orbital along the axis of Vzz holds 1.84 electrons, and the two across it 1.87 each on average. These counts move charge from anions to cations, so they compare only between sites with like neighbours, and to about 0.03 electron. In our tests an imbalance of under 0.2 electron followed the gradient poorly.", "Where the asymmetry is near 1, Vzz's sign and axis say little."]}, "run_times": {"this_property": ["r²SCAN+U single point with electric field gradients (20 atoms, 140 k-points, spin-polarised): 28 s on 16 vCPUs (AMD EPYC).", "r²SCAN+U single point (20 atoms, 140 k-points, spin-polarised): 38 s on 16 vCPUs (AMD EPYC).", "Together these used 18 vCPU-minutes."]}}